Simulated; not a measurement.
{"formula": "Ni3Cr2O8", "space_group": "C222_1", "property": "electronic permittivity and Born charges", "method": {"name": "HSE06 perturbation theory, with the ions held, on the structure from r²SCAN+U (U = 2.4 eV on Ni and 1 eV on Cr), in its magnetic order", "program": "dft", "known_error": "In our tests of HSE06 on 15 magnetic insulators, beside four in which it gave no value or didn't finish, the electronic permittivity was typically 6% from the measured one, and no crystal's mean error was much over 10%, except in two compounds of Eu, whose values were 20 and 51% too high."}, "notes": ["The indices and the reflectance, at normal incidence, hold well below the gap and above the vibrations, and the polarisability is by Clausius and Mossotti's relation. A single permittivity is a mean over directions, and the single index and the reflectance follow from the mean electronic permittivity. The principal indices are listed lowest first, and the birefringence is their spread.", "Tensors have x along a and y in the plane of a and b, and a Born tensor is that of the atom at its site's listed position, with a row for each direction of the field. An element's sites are numbered in the structure's order.", "The structure's stability wasn't tested in HSE06.", "The remaining notes are on the crystal's structure and ground state.", "In our tests on oxides, the gap in r²SCAN with a U missed measured ones by 0.5 eV on average, and was about as often too wide as too narrow.", "r²SCAN+U can choose the wrong magnetic order, or give one to a crystal that really has none.", "With a U, an order of the d orbitals can distort a crystal far more than it really does."], "caution": "Some of these results are doubtful; see the notes after them.", "values": {"electronic_permittivity": 5.6, "refractive_index": 2.37, "principal_refractive_indices": [2.34, 2.349, 2.411], "birefringence": 0.07, "reflectance_below_the_gap": 0.165, "electronic_polarisability_Å3_per_formula_unit": 19.7, "electronic_permittivity_tensor": [[5.48, 0, 0], [0, 5.81, 0], [0, 0, 5.52]], "born_charges_e": [{"site": "Ni1", "mean": 2.44, "tensor": [[3.35, 0, 0], [0, 1.51, 0], [0, -0.63, 2.47]]}, {"site": "Ni2", "mean": 2.46, "tensor": [[2.13, 0, 0.54], [0, 2.88, 0], [-0.05, 0, 2.39]]}, {"site": "Ni3", "mean": 2.43, "tensor": [[1.98, 0, -0.7], [0, 2.93, 0], [0.06, 0, 2.38]]}, {"site": "Cr", "mean": 4.41, "tensor": [[4.12, 0.74, 0.22], [0.81, 4.77, -0.53], [0.23, -0.16, 4.33]]}, {"site": "O1", "mean": -1.95, "tensor": [[-2.81, 0.18, -1.4], [0.01, -0.89, 0], [-1.28, 0.15, -2.14]]}, {"site": "O2", "mean": -1.87, "tensor": [[-2.54, -0.44, -1.2], [-0.65, -1.06, -0.15], [-1.03, -0.15, -2.02]]}, {"site": "O3", "mean": -2.1, "tensor": [[-1.15, -0.22, -0.07], [-0.07, -3.64, -1.36], [0.07, -1.48, -1.52]]}, {"site": "O4", "mean": -2.15, "tensor": [[-1.35, -0.32, 0.12], [-0.16, -2.83, 1.29], [0, 1.37, -2.27]]}]}, "structure": {"cell": {"a": 5.897, "b": 11.343, "c": 8.143}, "sites": [["Ni", "4a", 0.242, 0, 0], ["Ni", "4b", 0, 0.1321, 0.25], ["Ni", "4b", 0, 0.6268, 0.25], ["Cr", "8c", 0.248, 0.374, 0.1195], ["O", "8c", 0.0152, 0.3824, 0.001], ["O", "8c", 0.0169, 0.1192, 0.4991], ["O", "8c", 0.2428, 0.2509, 0.7336], ["O", "8c", 0.2478, 0.0002, 0.7516]], "relaxed_in": "r²SCAN+U (U = 2.4 eV on Ni and 1 eV on Cr)", "starting_structure": "a guess, made by putting other elements into another crystal's structure, and relaxing or resizing it with learned potentials"}, "ground_state": {"method": "r²SCAN+U", "program": "dft", "energy_above_hull_meV_per_atom": 67, "magnetic_order": "ferrimagnetic", "kind_of_order_is_decided_in_this_method": false}, "notes_on_the_results": {"notes": ["Where the gap without exact exchange is narrow or closed, as it is here, HSE06's electronic permittivity can be far off.", "The remaining notes are on the crystal's structure and ground state.", "The crystal's relaxation began in space group Cmce with 26 atoms in the primitive cell, and didn't keep that symmetry.", "The magnetic order is undecided, since the lowest states are too close to rank with confidence."]}, "run_times": {"this_property": ["HSE06 single point (26 atoms, 36 k-points, spin-polarised): 9.0 min on 16 vCPUs (Intel Xeon).", "HSE06 DFPT permittivity and Born charges with their ground state (26 atoms, 36 k-points, further k-points of its own for the field's response, spin-polarised): 15 min on 32 vCPUs (Intel Xeon).", "Together these used 10 vCPU-hours."]}}